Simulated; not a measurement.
{"series": "Added Cl atoms in amorphous Ga–Zn oxide (Ga:Zn = 1:2)", "what_changes": "the site", "about": "These values are gathered from the members' own records, and the series may have further members that aren't given here. A pair of members is compared in the methods that have both. The methods disagree on it if two put it in opposite orders, each by more than any stated margin, and it's otherwise too close to tell if one is within that margin. Signs are counted likewise. A percentage is null where the mean size is within the margin. Agreement between methods doesn't show that they're right.", "quantities": [{"quantity": "the formation energy at charge −1, in eV", "methods_and_checks": ["Plane-wave PAW DFT in our DFT code, in periodic amorphous cells of about 72 metal atoms that a learned potential quenched and r²SCAN relaxed. r²SCAN found the structures, and the hybrids are single points there. DD-PBE0 has 1/ε∞ of exact exchange, and HISS is a double range-separated hybrid. Each site is an O that was chosen at random, apart from its cell's others. \"HSE06, relaxed\" is no single point, but has each structure converged again in HSE06. At each charge DFT relaxed starting structures about the site. Where a first round of those gave a form of the wanted sort, with an even number of electrons, a learned potential proposed more. The lowest form of that sort was taken, which needn't be the lowest in the cell. Where hops were searched, it then settled, step by step, into any lower minimum that it reaches with its charge kept, either over less than 0.2 eV or, if that minimum is no hop away, by a way no higher than its lowest hop. The film wasn't annealed about it. Only the ion Cl⁻ was searched, between the film's atoms or in the place of an O that it pushes out. The first starts lay within about 3.5 Å of the chosen O, and were followed wherever they relaxed to. A formation energy has the Fermi level at the same method's conduction edge, counts Cl from ½Cl₂ at rest, and has Kumagai and Oba's correction for a charge's images. A site that has no such form, as one that traps nothing, has no value. At 30 sites of ten such defects in three compositions, r²SCAN's search was repeated with up to twice the starts and other random shakes. Of their 55 forms, 51 kept their energy within 0.05 eV. The other four differed by 0.3 to 0.5 eV (20 to 35% of r²SCAN's mean gap), two each way, so a search can miss a lower form. In cells four times as large, relaxed again in r²SCAN at the lower cutoff and with no new search, 55 formation energies moved by 0.13 eV, and 39 levels by 0.12 (root mean squares; both about 9% of that gap). Those of charged added O, of two holes and of two trapped electrons moved by up to 0.5. At the same structures, 16 r²SCAN levels differed in VASP by 0.04 eV, and 47 formation energies by 0.08 (root mean squares; 3 and 6% of that gap). No energy or level of this defect in an amorphous film was compared with a measurement, so those and their trends with composition are unchecked. In crystals, the enthalpies of making ZnCl₂, GaCl₃ and InCl₃ from their metals' oxides and Cl₂, with O₂ given off, were compared with measured ones, at 298 K and with r²SCAN's harmonic modes. HSE06's were 0.06 eV off for each Cl (a root mean square; 25% of these small enthalpies), within our bar of 0.2 eV, r²SCAN's 28%, DD-PBE0's 24% and HISS's 9%. HSE06's changes between metals were off by 12% of the measured changes, within our bar of 50%. None has dispersion, which would lower these open crystals, so errors may cancel there. HSE06's gap of amorphous InGaZnO₄ is 21% under measured ones, and DD-PBE0's and HISS's are 8 to 9% over."], "members": [{"member": "cell 1, site 123", "note": "Its own metals are Zn3.", "r²SCAN": -1.34, "HSE06": -1.26, "DD-PBE0": -1.86, "HISS": -1.8, "HSE06, relaxed": -1.29}, {"member": "cell 2, site 131", "note": "Its own metals are Zn4. A form of it settled lower while its hops were searched.", "r²SCAN": -1.36, "HSE06": -1.3, "DD-PBE0": -1.88, "HISS": -1.8, "HSE06, relaxed": -1.31}, {"member": "cell 3, site 113", "note": "Its own metals are GaZn.", "r²SCAN": -1.44, "HSE06": -1.35, "DD-PBE0": -1.92, "HISS": -1.87, "HSE06, relaxed": -1.39}, {"member": "cell 4, site 104", "note": "Its own metals are Zn2. A form of it settled lower while its hops were searched.", "r²SCAN": -2.07, "HSE06": -2.09, "DD-PBE0": -2.67, "HISS": -2.74, "HSE06, relaxed": -2.1}, {"member": "cell 5, site 116", "note": "Its own metals are Zn2. Its defect led to a lower form of the cell.", "r²SCAN": -2.12, "HSE06": -2.1, "DD-PBE0": -2.71, "HISS": -2.74, "HSE06, relaxed": -2.11}, {"member": "cell 6, site 126", "note": "Its own metals are Zn3.", "r²SCAN": -1.83, "HSE06": -1.77, "DD-PBE0": -2.34, "HISS": -2.27, "HSE06, relaxed": -1.78}, {"member": "cell 7, site 107", "note": "Its own metals are Zn3.", "r²SCAN": -1.86, "HSE06": -1.77, "DD-PBE0": -2.32, "HISS": -2.22, "HSE06, relaxed": -1.78}], "agreement": {"margin": 0.05, "all methods": {"on_each_member's_sign": {"agree": 7, "disagree": 0}, "on_each_pair's_order": {"agree": 17, "disagree": 0, "too_close_to_tell": 4}}, "HSE06 against r²SCAN": {"on_each_member's_sign": {"agree": 7, "disagree": 0}, "on_each_pair's_order": {"agree": 17, "disagree": 0, "too_close_to_tell": 4}, "mean_difference": 0.0543, "mean_absolute_difference_as_percent_of_the_mean_size": 3.5, "mean_absolute_difference_in_changes_between_members_as_percent_of_their_mean_size": 11.7}, "DD-PBE0 against r²SCAN": {"on_each_member's_sign": {"agree": 7, "disagree": 0}, "on_each_pair's_order": {"agree": 17, "disagree": 0, "too_close_to_tell": 4}, "mean_difference": -0.526, "mean_absolute_difference_as_percent_of_the_mean_size": 30.6, "mean_absolute_difference_in_changes_between_members_as_percent_of_their_mean_size": 15.6}, "HISS against r²SCAN": {"on_each_member's_sign": {"agree": 7, "disagree": 0}, "on_each_pair's_order": {"agree": 18, "disagree": 0, "too_close_to_tell": 3}, "mean_difference": -0.489, "mean_absolute_difference_as_percent_of_the_mean_size": 28.5, "mean_absolute_difference_in_changes_between_members_as_percent_of_their_mean_size": 31.8}, "HSE06, relaxed against r²SCAN": {"on_each_member's_sign": {"agree": 7, "disagree": 0}, "on_each_pair's_order": {"agree": 18, "disagree": 0, "too_close_to_tell": 3}, "mean_difference": 0.0371, "mean_absolute_difference_as_percent_of_the_mean_size": 2.7, "mean_absolute_difference_in_changes_between_members_as_percent_of_their_mean_size": 9.8}}}, {"quantity": "the barrier of the lowest hop found at charge −1 (Cl moves to another place), in eV"}]}